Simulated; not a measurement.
{"formula": "ZnAl2GeN4", "space_group": "I-42m", "property": "point defect", "of": {"defect": "Al on Ge's site"}, "method": {"name": "r²SCAN supercell at one k-point, searched from several starting structures in PBEsol, relaxed in VASP, given its energies by single points in our DFT code, corrected for its size, and set against HSE06's band edges", "program": "VASP 6.6.1 for the supercells' structures, with our DFT code for their energies, our DFT code for the band edges and the permittivity, and pydefect 0.10.1 for the correction", "known_error": "This sort of defect wasn't checked systematically, but donors' levels deeper than 0.1 eV were 0.4 eV from measured ones on average, and anion vacancies' 0.6 eV, and localised holes were up to 0.8 eV too deep; formation energies were 0.5 eV off for Schottky and Frenkel pairs, nearly all in halides, and a like calculation of neutral oxygen vacancies was 0.8 eV off. All those tests but the oxygen vacancies' had VASP's energies for the supercells, and not our DFT code's. The cells weren't relaxed again in our DFT code, which would usually change the energies only slightly."}, "notes": ["Charges from +1 to −1 were calculated, in a supercell of 80 atoms whose images lie 9.8 Å apart. There, at one mean-value k-point, away from Γ, VASP relaxed ten defect structures with PBEsol, and then, with r²SCAN, the best at each charge that the defect held. A relaxation stops, often at its first step in the second functional, once it is predicted to gain under 4 meV more in the first or 8 meV in the second, and that gain is counted. One that runs out of steps may have up to 50 meV left. The size correction (after Kumagai and Oba) uses a static permittivity of 8.8 to 9.0 by axis.", "This Al has no valence electron left to give once the defect's charge is −1, so at +1 the further holes are on the host's atoms. Only the nearest neighbours are listed, so longer bonds may be left out. HSE06 often makes so wide a gap too narrow, by a few tenths of an eV or, in the widest, by over 2 eV, so levels may lie further from one edge or both than is given, and one just inside the true gap may be missed. The edges' error also passes into the formation energies of charged states, and of those with a shallow or localised carrier.", "The remaining notes are on the crystal's structure and ground state.", "The gap in r²SCAN is typically 20 to 30% too narrow, by our tests."], "caution": "Some of these results are doubtful; see the notes after them.", "values": {"host_band_gap_eV": 4.23, "stable_charges": null, "transition_levels": [{"charges": "+1/0", "above_valence_band_eV": null, "below_conduction_band_eV": null}, {"charges": "0/-1", "above_valence_band_eV": null, "below_conduction_band_eV": null}], "formation_energy_with_fermi_level_at_valence_band_top_eV": {"+1": null, "0": 2.38, "-1": 3.2}, "formation_energy_with_fermi_level_in_mid_gap_eV": 1.09, "growth_for_these_energies": {"chemical_potentials_from_elements_at_0_K_eV": {"Al": -2.59, "Ge": 0.0}, "in_equilibrium_with": ["the phases into which the crystal would decompose, in its place", "elemental Ge", "elemental Zn", "solid AlN from the Materials Project", "solid ZnGeN₂ from the Materials Project"]}, "unpaired_electrons": {"+1": null, "0": 1, "-1": 0}}, "structure": {"cell": {"a": 4.462, "c": 8.725}, "sites": [["Zn", "2a", 0, 0, 0], ["Al", "4d", 0, 0.5, 0.25], ["Ge", "2b", 0, 0, 0.5], ["N", "8i", 0.2334, 0.2334, 0.3693]], "relaxed_in": "r²SCAN", "starting_structure": "a calculated one from the Alexandria database"}, "ground_state": {"method": "r²SCAN", "program": "our DFT code", "energy_above_hull_meV_per_atom": 9, "magnetic_order": "none"}, "notes_on_the_results": {"notes": ["Aligned by the mean electrostatic potential, HSE06's valence-band top lies 0.66 eV below r²SCAN's, and its conduction-band bottom 0.15 eV above r²SCAN's, whose gap is 3.41 eV with the supercell's settings. Unless it is said below, a deep level stays put while those edges move, so its depth changes by that edge's shift.", "The formation energies and levels are from single points in our DFT code with r²SCAN, at the same k-point, on the structures that VASP relaxed: the perfect cell's and the defect's at charges of +1, 0 and −1, and also as the trapped hole distorts it. The elements' energies are our DFT code's too, as the chemical potentials are. The structures, the spins, the orbitals that decide which states count and the relaxation that follows a capture are VASP's. So are r²SCAN's own gap and band edges above.", "The level (+1/0) isn't settled, since if the localised hole comes out too deep, it comes out too near the valence band. At the level (0/−1) the hole is localised on and around one N (one with 3 Al and 1 Zn neighbours). Its energy is taken from the orbital that it empties, in the distorted cell with that orbital filled, since r²SCAN would spread it out, and moves with the valence-band top from r²SCAN to HSE06. In our tests holes that spread this far over their neighbours came out 0.2 to 0.3 eV too deep in a cell of the usual size.", "At a charge of −1, it has 4 N at 1.87 Å, where Ge had 4 N at 1.86 Å. At a charge of +1, it has 4 N at 1.80 to 1.86 Å, where Ge had 4 N at 1.86 Å, and lies 0.3 Å off the site, and two N have formed a bond of 1.70 Å. At a charge of 0 the defect has the localised hole. 29% of its orbital is on one N, with 26% on another N and 18% in all on two Zn, up to 4.7 Å away. The first N's 3 bonds to Al, of 1.86 Å, lengthen by 0.03 Å, and its bond to Zn, of 2.00 Å, lengthens by 0.09 Å.", "By these energies the crystal can't form from N₂ at 1000 K and 1 bar (−1.03 eV for N), so, of the growths that its competing phases allow, the one that needs the least of that gas is taken, whether or not it is the best. These energies put the crystal 9 meV per atom above its competing phases of other formulas, which is within the functional's error, so it is taken as level with them, which narrows the chemical potentials' range or fixes them.", "The following capture's numbers are only for information, and aren't settled, since the carrier is loosely trapped, and in GaN such a one's emission came out 0.8 eV too low. At a charge of 0 the defect can capture an electron from the conduction-band bottom, which frees 3.41 eV. The atoms then move, by 0.9 amu^½ Å in mass-weighted distance, and give 0.46 eV to phonons, so the emission peaks at 2.95 eV. Of that relaxation, 0.18 eV is the correction for the cell's size, mostly for the ions' polarisation beyond it. The motion and its forces are only those within the cell. By the forces that set off that motion, the phonons' mean energy is 72 meV, and so the Huang–Rhys factor is 6.4. That makes the band 0.43 eV wide at half its height in the cold, and 0.46 eV at 300 K. The two states' parabolas cross 4.7 eV up, which is the classical barrier to capture without light. Any error in HSE06's gap passes into these energies.", "Whether the perfect crystal traps a hole as deeply isn't known.", "With the Fermi level less than 1.03 eV below the conduction-band bottom its energy is below zero, so it would form until it had pushed the Fermi level back.", "With two or more holes, this defect may have a lower structure than the search found, since the atoms around it can then bond or move in more ways than were tried. So the values that this is likeliest to change aren't given, and the others are for the structures that were found."]}, "run_times": {"this_property": ["Our DFT code, r²SCAN single point, 6 runs: from 6 s (8 atoms, 5×5×5 k-mesh) to 87 s (80 atoms, 1 k-point, spin-polarised) on 4 vCPUs (Intel Xeon), summing to 3.5 min.", "Our DFT code, HSE06 single point (8 atoms, 75 k-points): 10 s on 16 vCPUs (AMD EPYC).", "Our DFT code, r²SCAN single point with band energies, 2 runs (8 atoms, 245 k-points): 5 s (bands at 4 k-points) and 14 s (bands at 20 k-points) on 4 vCPUs (Intel Xeon).", "Our DFT code, r²SCAN DFPT Γ-point phonons, permittivity and Born charges with their ground state (8 atoms, 5×5×5 k-mesh, further k-points of its own for the field's response): 36 s on 4 vCPUs (Intel Xeon Platinum 8375C).", "pydefect, finite-size charge corrections, 13 runs: 2 to 6 s each on 4 vCPUs (AMD EPYC), summing to 37 s.", "Its runs, timed or not, include those on the perfect crystal, and any on an element, but not those behind its hull of competing phases."]}}